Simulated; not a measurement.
{"formula": "Au2Zn", "space_group": "P6_3/mmc", "property": "relaxed structure and formation energy", "method": {"name": "r²SCAN", "program": "dft", "known_error": "On alloys and other crystals with few anions or none in our tests, it missed measured formation enthalpies by 0.05 eV per atom and volumes by 1.5% on average. Its competing phases and elements may have used any of our builds. Put on one zero, their energies agreed within 0.13 meV per atom in nine of ten, but about one magnetic run in fifty ended in another state."}, "notes": ["A learned potential took the relaxation's first steps, and DFT finished it. No distortion of lower symmetry was looked for, except any that an order of spins or orbitals brings, so the crystal may be unstable against one.", "The values with spin–orbit coupling rest on a further run, with no atom moved. All the others leave it out.", "The hull is built from a list of measured and predicted phases of these elements, in the same method. Most of those were relaxed by a learned potential and then loosely by DFT, which in a few left the potential's cell as it was.", "In our tests the cohesive energies of 22 transition metals missed by 0.4 eV per atom on average, and a compound carries its elements' errors in proportion.", "The states at the Fermi level are averaged over about 0.1 eV.", "A label such as Au1 counts that element's sites, in the structure's order.", "The formation energy is relative to fcc Au and hcp Zn."], "values": {"formation_energy_eV_per_atom": -0.164, "energy_above_hull_meV_per_atom": 14, "cohesive_energy_eV_per_atom": 2.94, "band_gap_eV": 0.0, "states_at_fermi_level_per_eV_per_atom": 0.27, "unenhanced_sommerfeld_coefficient_mJ_per_K2_per_mol_of_atoms": 0.63, "density_g_per_cm3": 15.51, "volume_Å3_per_atom": 16.39, "magnetic_order": "none", "formation_energy_with_spin_orbit_eV_per_atom": -0.169, "band_gap_with_spin_orbit_eV": 0.0, "states_at_fermi_level_with_spin_orbit_per_eV_per_atom": 0.28, "dimensions_of_bonding": 3, "is_polar": false, "nearest_neighbours_Å": {"Au–Zn": 2.59, "Au–Au": 2.82}, "neighbours": {"Au1": "8 Au (2 at 2.82 and 6 at 2.95 Å) and 6 Zn at 2.95 Å", "Au2": "5 Zn (3 at 2.59 and 2 at 2.82 Å) and 6 Au at 2.95 Å", "Zn": "11 Au (3 at 2.59, 2 at 2.82 and 6 at 2.95 Å)"}, "shortest_distances_of_other_pairs_Å": {"Zn–Zn": 3.83}, "lowest_mixture_of_other_formulas": [{"formula": "Au5Zn3", "space_group": "Ibam", "share_of_atoms": 0.667, "formation_energy_eV_per_atom": -0.192, "structure_is_from": "the Materials Project"}, {"formula": "Au3Zn", "space_group": "Cmce", "share_of_atoms": 0.333, "formation_energy_eV_per_atom": -0.149, "structure_is_from": "the Materials Project"}], "energy_above_that_mixture_meV_per_atom": 14}, "structure": {"cell": {"a": 4.484, "c": 5.647}, "sites": [["Au", "2a", 0, 0, 0], ["Au", "2c", "1/3", "2/3", 0.25], ["Zn", "2d", "1/3", "2/3", 0.75]], "relaxed_in": "r²SCAN", "before_relaxation": {"source": "a calculated one from the Open Quantum Materials Database", "space_group": "P6_3/mmc", "cell": {"a": 4.55, "c": 5.673}, "sites": [["Au", "2a", 0, 0, 0], ["Au", "2c", "1/3", "2/3", 0.25], ["Zn", "2d", "1/3", "2/3", 0.75]]}}, "notes_on_the_results": {"notes": ["Another structure of this formula, one built by analogy with a form of MgAu₂, in space group Immm, lies 9 meV per atom below the crystal. That structure has a formation energy of −0.172 eV per atom and 16.3 Å³ per atom, and is listed with 3 atoms in its primitive cell. On its own mesh of k-points, that structure's gap is zero in r²SCAN.", "No lower state came from starting with parallel spins."]}, "run_times": {"relaxation_and_ground_state": ["The learned potential PET-MAD, first guess at the structure, which DFT may not use (6 atoms): 12 s on 4 vCPUs (AMD EPYC).", "r²SCAN single point, 5 runs (6 atoms): from 8 s (100 k-points, spin-polarised) to 14 s (1,089 k-points) on 4 vCPUs (Intel Xeon), summing to 52 s.", "r²SCAN relaxation (6 atoms, 448 k-points, 5 steps): 7 s on 4 vCPUs (AMD EPYC).", "r²SCAN relaxation (6 atoms, 1,089 k-points, 6 steps): 9 s on 16 vCPUs (Intel Xeon).", "r²SCAN single point with band energies (6 atoms, 567 k-points, bands at 201 k-points): 12 s on 4 vCPUs (Intel Xeon).", "r²SCAN single point with density of states (6 atoms, 245 k-points, 1,960-point k-mesh for the density of states): 16 s on 4 vCPUs (Intel Xeon).", "r²SCAN+SOC single point with density of states (6 atoms, 245 k-points, 1,960-point k-mesh for the density of states): 13 s on 16 vCPUs (Intel Xeon).", "Together these used 12 vCPU-minutes."]}}